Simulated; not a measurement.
{"material": "amorphous SiO₂/largely crystalline HfO₂ with an oxide layer of 75% Ge and 25% Ta", "family": "dipole layers between amorphous silica and largely crystalline hafnia", "design": {"dopant": "Ta", "codopant": "Ge", "share": 75}, "added_cations_1e14_per_cm2": {"Ge": 5.44, "Ta": 1.81}, "method": "Learned potentials made this structure. NEP89 quenched the two films, and PET-MAD relaxed them, and then, with every mass set to 25 u, melted the middle of the stack at 5000 K, held it at 3200 K for 4.5 ps, cooled it to 1400 K in 9 ps and then to 100 K, and relaxed it. r²SCAN at 500 eV (PAW, Γ point, dipole correction) then relaxed it for up to 12 steps, towards 0.12 eV/Å. Atoms tagged 0 stayed where the potentials put them, and those tagged 2 moved as one body. The undoped stacks' and crystalline oxides' values were calculated beforehand in the DFT code, with the same PAW files. A threshold shift is the vacuum step of a blank, which is the same stack with a layer of HfO₂, less this stack's.", "check_against_measurements": "This method missed its check: for six elements, differences between mean shifts were 0.32 V off, where 0.25 was allowed and predicting no change gives 0.44. That supports a large change's direction, and not its size. The other quantities are unchecked. No measured shift was compared for Ge.", "limits": "There is no silicon channel, gate metal or fixed charge, and the layer was put at the interface by hand. The potentials have no explicit long-range electrostatics. PET-MAD's energies favour large dipoles more than r²SCAN's do, so it probably exaggerates differences between layers. The slab's free faces can set its gap. The melt's height is fixed by an assumed volume for each oxide, which the added thickness mostly repeats.", "note": "This is one small glass. Its step scatters from glass to glass by 0.6 to 1.2 V, depending on the layer, so only the mean of many is a prediction. A state's shares are as the DFT code divides it among the atoms, and another division would give other shares.", "zero_of_the_shifts": "The blank only adds HfO₂ to HfO₂, which should shift nothing, yet its vacuum step lies 0.26 ± 0.05 V from that of the stack with no layer, for an unknown cause. So the zero of these shifts is unsure by about that much, and those from the blank were mostly more negative than the measured ones. This layer's mean shift is negative from the blank and positive from the stack with no layer, so the calculation doesn't show which way it moves a threshold.", "threshold_shift_of_all_cells_V": {"mean": -0.209, "standard_error": 0.072, "cells": 126, "mean_from_the_stack_with_no_layer": 0.06}, "r2SCAN": {"vacuum_step_hafnia_less_silica_eV": -0.733, "slab_gap_eV": 3.816, "highest_filled_state_shares": {"Si": 0.0, "O": 0.95, "Hf": 0.05, "Ge": 0.0, "Ta": 0.0}, "lowest_empty_state_shares": {"Si": 0.04, "O": 0.55, "Hf": 0.13, "Ge": 0.26, "Ta": 0.03}, "threshold_shift_V": -0.427, "largest_force_left_eV_per_angstrom": 0.062, "dopants": {"Ge": {"effective_coordination_number": 4.14, "oxygen_bond_angstrom": 1.769, "share_of_its_oxygens_on_Si": 0.44, "share_of_its_oxygens_on_Hf": 0.6}, "Ta": {"effective_coordination_number": 5.31, "oxygen_bond_angstrom": 1.949, "share_of_its_oxygens_on_Si": 0.08, "share_of_its_oxygens_on_Hf": 0.92}}, "Si_O_Si_bridges": 40, "oxygens_on_one_Si": 16, "O_O_bonds": 0}, "structure_from_the_learned_potentials": {"cell_angstrom": [10.5, 10.5, 30.0], "elements": "Si Si O O Si O Si O Si Si O O O O O O Si O O Si O O Si O O O O O Si O O O O Si O O Si Si O O Si O Si Si O O Si Si O O O O O O Si O O O O O O O Si O O Si O Si Si O O Si O O O O O O Hf O Hf O O O Hf O O O O O O O Hf O O Hf O O O Hf O Hf Hf Hf Hf O Hf O Hf Hf O Hf O O O O O Hf O O Hf Hf O O Hf Hf O O O O O O O O O Hf Hf O O O Hf O Hf Hf O O Ge O O O Ge O O Ge O O O O O Ta Ge O O O Ta Ge O Ge O", "tags": "0101000011100001110111100100111111100110000111000101011000111001111011102221111221112111112212221111212212212112212121122121211112111222112111121111111111111111111111111", "positions_angstrom": [[4.026, 0.804, 6.321], [6.016, 5.688, 11.938], [7.85, 9.579, 5.475], [9.108, 4.965, 12.257], [6.425, 9.243, 6.232], [7.815, 1.216, 8.688], [9.622, 6.257, 6.15], [5.628, 2.714, 8.968], [1.988, 8.549, 12.957], [3.413, 4.596, 11.894], [10.454, 6.902, 11.249], [0.784, 2.546, 5.63], [5.471, 4.987, 5.681], [0.204, 5.222, 5.449], [9.85, 6.064, 7.768], [3.274, 8.579, 13.859], [7.095, 2.416, 9.497], [1.664, 0.01, 10.031], [6.724, 6.075, 7.742], [7.123, 5.499, 9.219], [10.269, 4.61, 9.948], [3.876, 3.959, 10.49], [8.041, 4.086, 13.092], [9.876, 7.841, 5.803], [8.093, 5.905, 5.64], [5.463, 9.877, 14.846], [2.8, 4.302, 5.569], [1.184, 4.244, 7.642], [9.452, 5.69, 10.884], [7.151, 1.71, 10.971], [1.588, 6.316, 9.299], [2.759, 2.214, 9.013], [7.306, 1.11, 15.212], [4.05, 3.259, 9.046], [5.942, 5.766, 10.301], [3.598, 0.368, 7.854], [8.024, 10.09, 8.598], [1.506, 6.59, 10.909], [2.31, 7.83, 11.538], [4.524, 2.376, 6.165], [1.084, 0.961, 5.933], [5.212, 10.276, 5.848], [9.383, 9.387, 6.044], [7.787, 0.253, 11.384], [10.091, 2.968, 15.565], [5.55, 1.706, 13.428], [1.238, 4.073, 6.03], [2.177, 0.593, 8.643], [4.113, 4.438, 7.822], [6.378, 1.052, 18.171], [6.049, 7.687, 5.834], [6.927, 6.721, 12.79], [2.629, 0.649, 5.452], [7.844, 9.666, 10.162], [3.471, 1.383, 16.08], [6.734, 9.429, 7.834], [9.28, 9.691, 7.65], [1.032, 0.646, 7.521], [7.692, 3.933, 9.294], [4.461, 5.736, 12.372], [1.419, 10.009, 12.553], [10.432, 10.447, 5.351], [4.257, 4.004, 6.264], [3.051, 1.128, 14.525], [0.695, 8.049, 13.892], [1.859, 0.658, 11.522], [8.312, 6.333, 9.956], [0.467, 5.274, 8.662], [6.358, 0.439, 14.062], [7.085, 10.279, 12.758], [3.418, 1.025, 11.709], [6.55, 6.152, 6.147], [5.498, 9.798, 23.837], [7.963, 8.379, 22.494], [2.948, 9.921, 23.95], [3.351, 10.376, 16.78], [8.633, 2.214, 20.064], [9.096, 6.953, 20.479], [0.593, 7.368, 16.412], [10.471, 9.949, 23.993], [9.799, 1.375, 23.64], [3.34, 3.507, 13.082], [0.283, 8.249, 21.984], [7.245, 8.481, 18.669], [9.566, 4.712, 23.507], [1.791, 8.481, 18.283], [10.186, 0.619, 14.313], [1.423, 6.6, 20.141], [5.513, 8.254, 21.689], [0.084, 4.663, 21.773], [3.059, 6.579, 23.878], [7.988, 4.527, 22.323], [5.142, 1.276, 19.845], [0.563, 3.038, 23.787], [8.432, 6.404, 23.968], [6.719, 9.983, 22.267], [5.6, 7.069, 15.217], [4.88, 2.138, 16.252], [5.364, 5.092, 21.837], [2.652, 6.488, 18.333], [5.527, 1.322, 22.031], [5.445, 8.339, 19.6], [4.202, 8.261, 23.388], [1.892, 3.034, 22.261], [4.103, 8.664, 15.632], [2.715, 8.288, 21.974], [1.604, 9.984, 22.344], [4.718, 5.326, 17.674], [4.254, 1.075, 23.641], [8.271, 0.468, 19.155], [4.893, 7.984, 17.545], [9.625, 8.054, 23.545], [0.372, 6.464, 23.849], [4.029, 6.866, 19.82], [2.793, 4.826, 22.033], [0.292, 1.194, 22.045], [5.78, 1.765, 24.649], [4.94, 4.994, 19.813], [4.125, 9.858, 19.397], [8.65, 2.984, 24.349], [6.928, 6.353, 22.45], [9.777, 3.754, 19.966], [8.038, 0.894, 22.919], [1.173, 2.935, 20.285], [4.322, 4.962, 23.542], [7.665, 6.83, 14.652], [9.8, 7.714, 18.04], [8.921, 0.81, 17.334], [9.611, 6.286, 15.564], [3.479, 3.039, 23.711], [0.273, 9.496, 16.066], [8.892, 4.979, 18.594], [0.073, 3.18, 18.058], [5.551, 6.791, 23.824], [2.732, 1.17, 22.119], [1.686, 6.488, 22.28], [9.142, 4.386, 16.496], [6.551, 10.286, 20.29], [6.011, 4.317, 24.329], [2.967, 4.414, 19.0], [0.059, 1.238, 16.464], [1.15, 0.784, 18.154], [0.279, 8.302, 19.838], [6.84, 2.832, 23.409], [6.624, 4.197, 12.316], [0.97, 1.963, 12.005], [2.458, 10.182, 18.721], [2.656, 7.283, 16.249], [9.391, 9.735, 20.053], [8.644, 2.599, 13.13], [6.612, 1.917, 16.626], [1.013, 5.727, 17.464], [8.509, 8.621, 14.442], [9.968, 1.565, 12.816], [1.965, 5.273, 11.729], [9.376, 0.375, 11.703], [2.29, 2.394, 16.605], [7.419, 6.332, 16.868], [7.456, 3.381, 16.905], [1.958, 2.888, 18.52], [5.672, 6.507, 16.89], [3.275, 1.603, 19.1], [7.912, 4.734, 14.578], [5.566, 3.15, 19.848], [8.264, 6.863, 18.86], [3.872, 1.874, 13.171], [1.592, 9.888, 20.296], [10.065, 9.333, 14.463], [6.554, 6.276, 19.831]]}, "structure_after_r2SCAN": {"cell_angstrom": [10.5, 10.5, 30.0], "elements": "Si Si O O Si O Si O Si Si O O O O O O Si O O Si O O Si O O O O O Si O O O O Si O O Si Si O O Si O Si Si O O Si Si O O O O O O Si O O O O O O O Si O O Si O Si Si O O Si O O O O O O Hf O Hf O O O Hf O O O O O O O Hf O O Hf O O O Hf O Hf Hf Hf Hf O Hf O Hf Hf O Hf O O O O O Hf O O Hf Hf O O Hf Hf O O O O O O O O O Hf Hf O O O Hf O Hf Hf O O Ge O O O Ge O O Ge O O O O O Ta Ge O O O Ta Ge O Ge O", "tags": "0101000011100001110111100100111111100110000111000101011000111001111011102221111221112111112212221111212212212112212121122121211112111222112111121111111111111111111111111", "positions_angstrom": [[4.026, 0.804, 6.321], [6.059, 5.657, 11.957], [7.85, 9.579, 5.475], [9.136, 4.915, 12.254], [6.425, 9.243, 6.232], [7.815, 1.216, 8.688], [9.622, 6.257, 6.15], [5.628, 2.714, 8.968], [2.062, 8.529, 12.948], [3.449, 4.581, 11.913], [10.477, 6.865, 11.269], [0.784, 2.546, 5.63], [5.471, 4.987, 5.681], [0.204, 5.222, 5.449], [9.85, 6.064, 7.768], [3.337, 8.499, 13.867], [7.096, 2.412, 9.503], [1.71, 0.023, 10.047], [6.724, 6.075, 7.742], [7.139, 5.496, 9.219], [10.277, 4.59, 9.941], [3.893, 3.954, 10.498], [8.079, 4.03, 13.096], [9.876, 7.841, 5.803], [8.093, 5.905, 5.64], [5.511, 9.796, 14.82], [2.8, 4.302, 5.569], [1.184, 4.244, 7.642], [9.469, 5.663, 10.89], [7.178, 1.699, 10.974], [1.592, 6.299, 9.307], [2.761, 2.222, 9.0], [7.389, 0.974, 15.248], [4.052, 3.262, 9.05], [5.977, 5.757, 10.321], [3.598, 0.368, 7.854], [8.024, 10.09, 8.598], [1.53, 6.567, 10.92], [2.344, 7.814, 11.519], [4.524, 2.376, 6.165], [1.084, 0.961, 5.933], [5.212, 10.276, 5.848], [9.383, 9.387, 6.044], [7.831, 0.245, 11.384], [10.19, 2.859, 15.613], [5.635, 1.671, 13.471], [1.238, 4.073, 6.03], [2.177, 0.593, 8.643], [4.113, 4.438, 7.822], [6.499, 0.928, 18.217], [6.049, 7.687, 5.834], [6.988, 6.662, 12.822], [2.629, 0.649, 5.452], [7.873, 9.661, 10.158], [3.575, 1.276, 16.096], [6.734, 9.429, 7.834], [9.28, 9.691, 7.65], [1.032, 0.646, 7.521], [7.696, 3.927, 9.285], [4.505, 5.716, 12.386], [1.553, 10.015, 12.572], [10.432, 10.447, 5.351], [4.257, 4.004, 6.264], [3.143, 1.088, 14.533], [0.751, 8.027, 13.844], [1.94, 0.672, 11.535], [8.336, 6.319, 9.959], [0.467, 5.274, 8.662], [6.424, 0.371, 14.077], [7.145, 10.243, 12.755], [3.495, 1.065, 11.702], [6.55, 6.152, 6.147], [5.643, 9.646, 23.883], [8.109, 8.226, 22.54], [3.093, 9.769, 23.996], [3.444, 10.261, 16.769], [8.797, 2.098, 20.107], [9.222, 6.795, 20.507], [0.694, 7.26, 16.438], [10.616, 9.797, 24.039], [9.945, 1.223, 23.686], [3.414, 3.491, 13.105], [0.417, 8.087, 22.024], [7.364, 8.351, 18.708], [9.712, 4.56, 23.554], [1.911, 8.37, 18.315], [10.248, 0.544, 14.322], [1.556, 6.47, 20.168], [5.652, 8.108, 21.726], [0.24, 4.532, 21.824], [3.204, 6.427, 23.924], [8.133, 4.374, 22.37], [5.253, 1.119, 19.897], [0.708, 2.886, 23.833], [8.578, 6.252, 24.014], [6.864, 9.831, 22.313], [5.694, 6.976, 15.239], [4.988, 2.016, 16.298], [5.518, 4.937, 21.873], [2.78, 6.376, 18.36], [5.672, 1.17, 22.078], [5.566, 8.202, 19.632], [4.348, 8.109, 23.435], [2.038, 2.882, 22.307], [4.186, 8.56, 15.632], [2.86, 8.136, 22.02], [1.749, 9.832, 22.39], [4.832, 5.212, 17.694], [4.4, 0.923, 23.687], [8.395, 0.347, 19.206], [4.981, 7.86, 17.576], [9.77, 7.902, 23.591], [0.518, 6.312, 23.895], [4.152, 6.723, 19.862], [2.938, 4.674, 22.08], [0.442, 1.054, 22.096], [5.925, 1.613, 24.695], [5.062, 4.861, 19.85], [4.251, 9.718, 19.413], [8.795, 2.832, 24.395], [7.074, 6.201, 22.497], [9.919, 3.651, 20.002], [8.183, 0.742, 22.965], [1.308, 2.807, 20.331], [4.467, 4.81, 23.589], [7.756, 6.748, 14.681], [9.921, 7.595, 18.071], [9.034, 0.735, 17.382], [9.716, 6.182, 15.573], [3.624, 2.887, 23.758], [0.35, 9.405, 16.082], [9.009, 4.85, 18.599], [0.212, 3.083, 18.113], [5.696, 6.639, 23.871], [2.878, 1.018, 22.166], [1.831, 6.336, 22.326], [9.227, 4.276, 16.503], [6.681, 10.148, 20.331], [6.156, 4.165, 24.375], [3.099, 4.287, 19.034], [0.174, 1.12, 16.503], [1.248, 0.662, 18.196], [0.404, 8.17, 19.879], [6.985, 2.68, 23.456], [6.659, 4.158, 12.322], [1.018, 1.945, 12.033], [2.567, 10.071, 18.77], [2.747, 7.195, 16.25], [9.514, 9.599, 20.079], [8.696, 2.549, 13.16], [6.719, 1.786, 16.668], [1.138, 5.64, 17.493], [8.576, 8.549, 14.473], [10.025, 1.518, 12.846], [2.0, 5.259, 11.752], [9.422, 0.372, 11.694], [2.398, 2.272, 16.651], [7.522, 6.245, 16.882], [7.549, 3.269, 16.904], [2.083, 2.761, 18.566], [5.772, 6.399, 16.908], [3.382, 1.442, 19.145], [7.98, 4.664, 14.588], [5.625, 2.999, 19.87], [8.389, 6.731, 18.884], [3.959, 1.862, 13.196], [1.722, 9.746, 20.349], [10.13, 9.264, 14.481], [6.679, 6.128, 19.832]]}, "run_times": ["melt and quench of 2 cells with the learned potential PET-MAD, 64 runs (169 atoms): 2,138 to 6,758 s each on 4 vCPUs (AMD EPYC, Intel Xeon).", "r²SCAN relaxation, 127 runs (169 atoms): 109 to 902 s each on 16 vCPUs (AMD EPYC, Intel Xeon).", "HSE06 single point, 4 runs (169 atoms): 449 to 876 s each on 16 vCPUs (AMD EPYC, Intel Xeon)."]}